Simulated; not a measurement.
{"material": "amorphous B₅₄Si₄₆ oxide", "nominal_atomic_percent": {"B": 19.78, "O": 63.37, "Si": 16.85}, "how_its_cells_were_made": "The learned potential PET-MAD-S 1.6 cooled 6 melts of about 101 atoms (starting temperature 3800 to 4500 K) at 100 to 120 K/ps, with its pressure corrected to DFT's, to 45% of their starting temperature, and then to 300 K in a few ps. VASP, in r²SCAN+rVV10 without spin, then relaxed each glass's atoms and volume at 0 K. Springs kept the hot anions from pairing. So fast a quench leaves more disorder than a real glass has, and the composition may really crystallise or unmix.", "cell": "Number 4 of 6. One cell's values scatter about the glass's.", "atoms_in_the_cell": {"B": 20, "O": 64, "Si": 17}, "structure": {"method": "A learned potential's quench, last relaxed in r²SCAN+rVV10 by our DFT code.", "cubic_cell_side_angstrom": 11.243, "positions_angstrom": {"B": [[9.73, 3.73, 7.96], [2.86, 7.17, 6.26], [2.71, 3.6, 10.35], [1.18, 5.66, 10.47], [3.75, 9.07, 7.35], [10.55, 5.95, 8.67], [5.92, 1.39, 6.56], [0.04, 1.61, 10.77], [10.32, 9.76, 0.47], [11.17, 6.76, 2.85], [6.24, 3.64, 5.59], [9.19, 7.97, 8.06], [1.87, 6.72, 1.23], [2.76, 9.8, 0.11], [6.85, 7.19, 8.45], [4.75, 10.65, 5.72], [0.71, 9.65, 9.74], [5.92, 10.21, 3.51], [10.73, 2.59, 4.0], [7.72, 3.65, 9.53]], "O": [[3.65, 2.96, 11.12], [6.83, 7.37, 9.82], [2.37, 3.12, 9.12], [5.71, 4.51, 6.49], [5.02, 0.36, 6.65], [6.92, 1.45, 7.49], [8.83, 3.21, 8.84], [10.48, 0.24, 6.84], [0.97, 2.11, 0.39], [4.06, 9.53, 6.08], [9.51, 3.14, 4.27], [7.93, 6.88, 3.31], [6.18, 6.85, 5.25], [10.88, 7.39, 4.02], [0.44, 1.33, 9.5], [11.05, 9.37, 1.56], [3.95, 10.34, 11.01], [10.21, 6.11, 2.14], [3.23, 6.72, 1.17], [1.25, 6.77, 2.44], [10.42, 2.91, 7.14], [4.24, 4.42, 2.05], [5.56, 0.43, 9.53], [9.07, 10.3, 0.63], [8.17, 0.4, 9.6], [2.97, 0.55, 9.04], [7.99, 7.41, 7.76], [5.23, 1.99, 1.72], [5.83, 2.33, 5.59], [5.34, 6.69, 2.74], [2.45, 9.65, 1.43], [1.32, 9.4, 3.76], [2.96, 7.97, 7.39], [0.14, 1.86, 4.94], [6.35, 10.91, 2.43], [6.75, 2.72, 9.75], [1.86, 7.31, 5.36], [0.68, 9.83, 8.39], [7.51, 1.17, 0.69], [8.2, 4.42, 2.32], [7.47, 1.97, 3.13], [3.78, 6.2, 6.07], [2.16, 4.76, 10.81], [1.9, 9.46, 10.34], [7.6, 4.93, 9.97], [10.77, 9.73, 10.42], [5.71, 6.75, 7.83], [4.27, 9.59, 8.48], [6.32, 8.93, 3.68], [10.24, 7.28, 8.64], [0.02, 9.11, 5.98], [9.37, 9.28, 7.73], [0.07, 2.78, 2.78], [2.69, 2.35, 2.29], [0.32, 5.44, 9.44], [0.93, 0.34, 2.35], [5.54, 5.8, 0.26], [1.09, 6.73, 0.08], [10.03, 1.38, 11.22], [9.88, 5.09, 7.86], [1.47, 1.61, 7.15], [5.16, 10.86, 4.44], [8.06, 6.51, 0.73], [7.12, 4.1, 4.66]], "Si": [[6.87, 1.23, 9.09], [1.85, 1.65, 8.71], [0.73, 8.31, 4.8], [1.12, 9.99, 2.29], [5.37, 6.09, 6.4], [1.18, 1.89, 2.0], [8.7, 0.46, 11.13], [6.97, 6.14, 10.84], [10.76, 9.95, 7.26], [11.21, 1.65, 6.54], [4.19, 10.86, 9.48], [8.08, 3.39, 3.57], [4.57, 5.92, 1.56], [6.6, 1.2, 2.01], [8.6, 5.99, 2.15], [6.43, 7.33, 3.74], [3.96, 2.94, 1.47]]}}, "density": {"method": "The volume that VASP's r²SCAN+rVV10 gave after the learned potential's quench.", "known_error": "It was 4% from the measured density (root mean square) in 45 oxide glasses and dense films.", "g_per_cm3": 2.01}, "thermal_conductivity": {"method": "Calculated by the harmonic theory of Allen and Feldman, in r²SCAN+rVV10 without spin, by our plane-wave PAW DFT code. That relaxed the cell's atoms again at its volume, to 0.003 eV/Å, and found its force constants by perturbation theory, at 500 eV and Γ. They were interpolated to 4×4×4 wavevectors, with the long-ranged forces of the Born charges. A mode's diffusivity sums its couplings to the others by the heat flux, and we gave that sum's delta function a Gaussian's standard deviation of 1.8 meV, which is four spacings of the lower half of the modes. The modes have Bose–Einstein statistics, and the structure is frozen at every temperature. Anharmonicity, the long free paths of sound waves, any electrons' heat and a film's interfaces are left out.", "known_error": "It usually reads low, and it failed its check on films. For about 55 bulk oxide glasses at room temperature, it gave a median 0.8 of the measured value, and 0.65 to 1.1 for eight in ten. About a quarter of those were measured as diffusivities, which we multiplied by our own heat capacities. For 19 oxide and nitride films the median was 0.8 too, but that range was 0.5 to 1.6, and it predicted the changes between one laboratory's films no better than assuming none. In–Zn and In–Ga–Zn oxides read 0.45 to 0.75, and no oxide of Hf or Zr could be checked. Other temperatures are nearly unchecked, and the cold values can be much lower still, as Si₃N₄'s was at 100 K.", "at_300_k_w_per_m_k": 0.725, "along_x_y_and_z_at_300_k_w_per_m_k": [0.811, 0.62, 0.744], "by_temperature_w_per_m_k": {"100 K": 0.365, "150 K": 0.496, "200 K": 0.593, "250 K": 0.667, "300 K": 0.725, "400 K": 0.812, "500 K": 0.873, "600 K": 0.917}}, "dielectric_response": {"method": "Perturbation theory in r²SCAN+rVV10 by our DFT code, on a shifted 2×2×2 mesh, with the ions' part from the harmonic modes at Γ. One soft mode can dominate that part in a cell.", "known_error": "These weren't themselves checked against measurements. In 356 oxide cells both constants were a median 2% above those of a method in VASP, whose static constant erred by about 25% against measured oxides. That one was 1.6 to 1.8 times too high for five of nine films with much La or Zr, and only 0.4 to 0.6 of the four highest measured constants, those of Nb₂O₅, SrTa₂O₆, LaLuO₃ and a bismuth borate.", "electronic_dielectric_constant": 2.12, "static_dielectric_constant": 3.54, "mean_born_charges_e": {"B": 2.23, "O": -1.58, "Si": 3.32}}, "run_times": ["r²SCAN+rVV10 relaxation, perturbation theory with a field and Allen–Feldman sums in our DFT code (101 atoms): 397 s on 16 vCPUs (AMD EPYC)."]}